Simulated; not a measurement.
{"formula": "K2Hg(SO4)2", "space_group": "R-3m", "property": "relaxed structure and formation energy", "method": {"name": "r²SCAN", "program": "dft", "known_error": "On oxides and halides in our tests, it missed measured formation enthalpies by 0.07 eV per atom and volumes by 1% on average. Its competing phases and elements may have used any of our builds. Put on one zero, their energies agreed within 0.13 meV per atom in nine of ten, but about one magnetic run in fifty ended in another state."}, "notes": ["A learned potential took the relaxation's first steps, and DFT finished it. No distortion of lower symmetry was looked for, except any that an order of spins or orbitals brings, so the crystal may be unstable against one.", "The values with spin–orbit coupling rest on a further run, with no atom moved. All the others leave it out.", "The hull is built from a list of measured and predicted phases of these elements, in the same method. Most of those were relaxed by a learned potential and then loosely by DFT, which in a few left the potential's cell as it was.", "A label such as O1 counts that element's sites, in the structure's order.", "Our list of phases has no other structure of this formula, so none was compared.", "The gap in r²SCAN is typically 20 to 30% too narrow, by our tests."], "values": {"formation_energy_eV_per_atom": -1.634, "energy_above_hull_meV_per_atom": 0, "cohesive_energy_eV_per_atom": 4.0, "band_gap_eV": 2.11, "gap_is_direct": true, "least_direct_gap_eV": 2.11, "density_g_per_cm3": 4.56, "volume_Å3_per_atom": 13.2, "magnetic_order": "none", "formation_energy_with_spin_orbit_eV_per_atom": -1.629, "band_gap_with_spin_orbit_eV": 2.07, "least_direct_gap_with_spin_orbit_eV": 2.07, "dimensions_of_bonding": 3, "is_polar": false, "nearest_neighbours_Å": {"S–O": 1.45, "Hg–O": 2.47, "K–O": 2.53}, "neighbours": {"K": "10 O (1 at 2.53, 3 at 2.83 and 6 at 2.88 Å)", "Hg": "6 O at 2.47 Å", "S": "4 O (1 at 1.45 and 3 at 1.50 Å)", "O1": "1 S at 1.45 Å and 1 K at 2.53 Å", "O2": "1 S at 1.50 Å, 1 Hg at 2.47 Å (S–O–Hg 114°) and 3 K (1 at 2.83 and 2 at 2.88 Å)"}, "shortest_distances_of_other_pairs_Å": {"K–K": 3.38}, "lowest_mixture_of_other_formulas": [{"formula": "K2SO4", "space_group": "Pnma", "share_of_atoms": 0.538, "formation_energy_eV_per_atom": -2.047, "structure_is_from": "the Materials Project"}, {"formula": "HgSO4", "space_group": "Pmn2_1", "share_of_atoms": 0.462, "formation_energy_eV_per_atom": -1.135, "structure_is_from": "the Materials Project"}], "energy_above_that_mixture_meV_per_atom": -8}, "structure": {"cell": {"a": 5.417, "c": 20.261}, "sites": [["K", "6c", 0, 0, 0.1981], ["Hg", "3a", 0, 0, 0], ["S", "6c", 0, 0, 0.3947], ["O", "6c", 0, 0, 0.3231], ["O", "18h", 0.1496, 0.8504, 0.5794]], "relaxed_in": "r²SCAN", "before_relaxation": {"source": "a calculated one, made by putting other elements into a structure from the Materials Project or the Crystallography Open Database and relaxing it with the learned potential PET-OMat", "space_group": "R-3m", "cell": {"a": 5.513, "c": 20.858}, "sites": [["K", "6c", 0, 0, 0.2009], ["Hg", "3a", 0, 0, 0], ["S", "6c", 0, 0, 0.3937], ["O", "6c", 0, 0, 0.3238], ["O", "18h", 0.1483, 0.8517, 0.5806]]}}, "notes_on_the_results": {"notes": ["Through its 6 O, Hg shares corners with 6 S. Through its 4 O, S shares corners with 3 Hg. That count leaves out K.", "The formation energy is relative to bcc K, solid Hg, orthorhombic S₈ and O₂ molecules.", "No moments survive from a start with parallel spins.", "The band gap is direct, at Γ."]}, "run_times": {"relaxation_and_ground_state": ["The learned potential PET-MAD, first guess at the structure, which DFT may not use (13 atoms): 13 s on 4 vCPUs (Intel Xeon).", "r²SCAN single point, 2 runs (13 atoms): 7 s (49 k-points) and 20 s (108 k-points, spin-polarised) on 4 vCPUs (Intel Xeon).", "r²SCAN relaxation (13 atoms, 108 k-points, 7 steps): 23 s on 4 vCPUs (Intel Xeon).", "r²SCAN relaxation (13 atoms, 245 k-points, 2 steps): 6 s on 16 vCPUs (Intel Xeon).", "r²SCAN single point with band energies, 2 runs (13 atoms, 108 k-points): 9 s (bands at 3 k-points) and 16 s (bands at 50 k-points) on 4 vCPUs (Intel Xeon).", "r²SCAN+SOC single point with band energies (13 atoms, 49 k-points, bands at 8 k-points): 4 s on 16 vCPUs (AMD EPYC).", "Together these used 8.5 vCPU-minutes."]}}